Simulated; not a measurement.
{"formula": "La2Ni5Si3", "space_group": "Ibam", "property": "orbital make-up of the electronic states", "method": {"name": "r²SCAN, with Löwdin's projections of the states", "program": "our DFT code", "known_error": "In our tests on 61 crystals, our DFT code and VASP agreed within 0.05 eV on a centre and 1 point on a share nine times in ten, but another choice of orbitals often changes a share by 10 to 60% of itself, and typically moves a centre by 0.1 eV, or by 0.3 for an early metal's d and 0.7 for a metal's p."}, "notes": ["Our DFT code projects the states on free atoms' orbitals, made orthogonal by Löwdin's method, and our own script averages over energy, so counts and shares are approximate.", "A shell's centre is the mean energy of the middle 80% of its filled states, over all its element's atoms, and its marks are the means around their 10% and 90% points. Its count includes its share of the bonds, so a formally empty shell has one too.", "Energies are from the Fermi level, and states are counted down to −12 eV, or −17 for La 5d and Si 3p. A shell may have gaps between its marks, so its centre is a mean and needn't be a level. Weight in a distant band can pull a mark far out, and the centre too.", "Densities of states are of both spins, and are converged to about 5%, except beside narrow peaks and in dips. Those at the Fermi level are averaged over about 0.1 eV, so beside a steep edge they take in its tail.", "The rest of the states lies in shells that aren't named, such as most elements' outer s, or in no orbital, as between the atoms. Most metals' empty p shells aren't projected on, so their neighbours' counts and shares take in part of that weight.", "The d shell of La is wide enough to take in part of the neighbours' states, so its weight in the filled states and at the Fermi level can be too high.", "The f shell of La is empty in the free atom, so its count is mixed in from other states, and its weight in the filled states and at the Fermi level depends much on the projection."], "values": {"filled_shells": {"La 5d": {"electrons_per_atom": 2.4, "centre_eV": -2.83, "lower_mark_eV": -7.4, "upper_mark_eV": -0.4}, "La 4f": {"electrons_per_atom": 0.2, "centre_eV": -1.96, "lower_mark_eV": -4.7, "upper_mark_eV": -0.3}, "Ni 3d": {"electrons_per_atom": 8.9, "centre_eV": -2.03, "lower_mark_eV": -3.4, "upper_mark_eV": -0.8}, "Si 3p": {"electrons_per_atom": 3.0, "centre_eV": -3.34, "lower_mark_eV": -6.6, "upper_mark_eV": -0.7}}, "states_at_the_fermi_level_per_eV_per_atom": 0.71, "mean_states_per_eV_per_atom_in_ranges_from_the_fermi_level": {"−1.5 to 0 eV": 1.07, "−0.3 to 0 eV": 0.79, "0 to 0.3 eV": 0.68, "0 to 1.5 eV": 0.52}, "shares_at_the_fermi_level_percent": {"Ni 3d": 47, "Si 3p": 22, "La 5d": 18, "La 4f": 2, "the rest": 11}, "states_at_the_fermi_level_per_eV_per_atom_of_its_element": {"La 5d": 0.66, "La 4f": 0.074, "Ni 3d": 0.66, "Si 3p": 0.52}}, "structure": {"cell": {"a": 9.436, "b": 11.784, "c": 5.742}, "sites": [["La", "8j", 0.2456, 0.3693, 0], ["Ni", "4a", 0, 0, 0.25], ["Ni", "8g", 0, 0.2307, 0.25], ["Ni", "8j", 0.1182, 0.621, 0], ["Si", "4b", 0.5, 0, 0.25], ["Si", "8j", 0.1272, 0.1155, 0]], "relaxed_in": "r²SCAN", "starting_structure": "a calculated one from the Alexandria database"}, "ground_state": {"method": "r²SCAN", "program": "our DFT code", "energy_above_hull_meV_per_atom": 79, "magnetic_order": "none"}, "notes_on_the_results": {"notes": ["Within 1.5 eV of the Fermi level the density of states, per eV and atom and averaged over about 0.1 eV, is highest (1.73) at −1.25 eV. Within 1.5 eV of the Fermi level it is lowest (0.32) at the upper end of that range."]}, "run_times": {"this_property": ["Our DFT code, r²SCAN single point with density of states (20 atoms, 7×7×7 k-mesh, 14×14×14 k-mesh for the density of states): 2.1 min on 16 vCPUs (AMD EPYC)."]}}